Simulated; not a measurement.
{"formula": "CuIn5Se4S4", "space_group": "P-42m", "property": "piezoelectric response", "method": {"name": "r²SCAN+rVV10, from the Berry phases and stresses of strained cells, the Born charges and the vibrations at Γ, at 0 K, with the response to a field in r²SCAN", "program": "dft", "known_error": "In our tests of r²SCAN on three crystals like wurtzite, d₃₃ was 2 to 20% from the measured one, and a soft crystal's coefficients, or those whose electrons' and atoms' parts largely cancel, can be much further off."}, "notes": ["The coefficients are the independent ones of one domain, in Voigt's notation, with x along a and y in the plane of a and b. e is for a held strain, and d for a free crystal. Both change sign in the inverted crystal.", "The remaining notes are on the crystal's structure and ground state.", "r²SCAN+rVV10 puts Cu's and Ag's filled d levels too high, so such a compound's gap is typically 0.6 to 1.1 eV too narrow, and can close."], "structure": {"cell": {"a": 5.673, "c": 11.212}, "sites": [["Cu", "1a", 0, 0, 0], ["In", "1b", 0.5, 0.5, 0.5], ["In", "4m", 0, 0.5, 0.2256], ["Se", "4n", 0.2243, 0.2243, 0.3782], ["S", "4n", 0.2512, 0.2512, 0.8993]], "relaxed_in": "r²SCAN+rVV10", "starting_structure": "a calculated one, made by putting other elements into a structure from the Materials Project or the Crystallography Open Database and relaxing it with the learned potential PET-OMat"}, "values": {"largest_longitudinal_e_C_per_m2": 0.37, "largest_longitudinal_d_pC_per_N": 6.9, "largest_shear_d_pC_per_N": 14.1, "size_of_hydrostatic_d_pC_per_N": 0.0, "largest_longitudinal_g_mV_m_per_N": 64.7, "largest_thickness_coupling_k2_percent": 1.7, "largest_shear_thickness_coupling_k2_percent": 4.5, "largest_clamped_film_e31f_C_per_m2": 0.36, "largest_harvesting_figure_GPa": 1.2, "e_C_per_m2": {"e14": -0.36, "e36": -0.25}, "d_pC_per_N": {"d14": -14.1, "d36": -7.6}, "elastic_constants_GPa": {"C11": 54.2, "C12": 35.5, "C13": 30.3, "C33": 51.5, "C44": 25.5, "C66": 32.7}}, "ground_state": {"method": "r²SCAN+rVV10", "program": "dft", "energy_above_hull_meV_per_atom": 32, "magnetic_order": "none"}, "notes_on_the_results": {"notes": ["The longitudinal e is largest in size along (x, y, z) = (0.58, 0.58, 0.58), at −0.37 C/m². Of that, +0.59 comes from the electrons with the atoms held, and −0.96 from the atoms' shifts.", "A plate's most nearly longitudinal thickness vibration has a coupling k² of up to 1.7%, with the plate's normal along (x, y, z) = (0.56, 0.56, 0.62). Along it, the static permittivity with the cell held is 11.5, and the stiffness against stretching is 76 GPa. A shear thickness vibration's k² is up to 4.5%, with the normal along the lattice's [110]. Its motion is along (x, y, z) = (0.00, 0.00, 1.00), with an e of 0.36 C/m² in size and a stiffness at zero field of 25.5 GPa. The static permittivity along that normal is 12.0.", "In a film that its substrate holds in the plane, the transverse coefficient e₃₁,f, which is the charge on its faces for a stretch in the plane, is up to 0.36 C/m² in size, with the film's normal along a. With that normal, e₃₁,f is −0.36 C/m² for a stretch along (x, y, z) = (0.00, 0.71, 0.71), against +0.36 for one across that. Of the −0.36, +0.54 comes from the electrons with the atoms held, and −0.90 from the atoms' shifts. The harvesting figure e₃₁,f²/ε is up to 1.2 GPa, with the normal along a, where the film's relative permittivity is 12.0.", "In size, the largest longitudinal d is 6.9 pC/N, along (x, y, z) = (0.58, 0.58, 0.58). The largest voltage coefficient g of a plate with electrodes on its faces, which is d over the free crystal's permittivity, both along its normal, is 64.7 mV m/N, along (x, y, z) = (0.57, 0.57, 0.59). The largest shear coefficient of any cut is 14.1 pC/N in size, with the field along a, and the shear in the plane normal to the field. The crystal isn't polar, so an equal pressure on all sides gives no polarisation."]}, "run_times": {"this_property": ["r²SCAN+rVV10 finite-difference Γ-point phonons with their ground state (14 atoms, 100 k-points): 3.2 min on 16 vCPUs (Intel Xeon).", "r²SCAN DFPT permittivity and Born charges with their ground state (14 atoms, 100 k-points, further k-points of its own for the field's response): 66 s on 16 vCPUs (AMD EPYC).", "r²SCAN+rVV10 single point with Berry-phase polarisation, 5 runs (14 atoms, 256 k-points): 16 to 30 s each on 16 vCPUs (AMD EPYC), summing to 2.0 min.", "Together these used 1.7 vCPU-hours."]}}